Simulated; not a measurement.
{"conductor": "Cu (fcc)", "boundary": "Σ3 (111)[1-10] symmetric tilt boundary (the coherent twin)", "disorientation_deg": 60.0, "guest": "B", "series": ["The resistance that guests add to the Σ3 (111)[1-10] symmetric tilt boundary of Cu (fcc)", "The resistance that B adds to conductors' grain boundaries"], "method": "Landauer transmission at zero bias between two semi-infinite perfect crystals, from plane-wave PAW DFT in our DFT code, in r²SCAN, PBEsol and LAK (the meta-GGA of Lebeda, Aschebrock and Kümmel), all on one structure. The junction's potential comes from a slab of 70 atoms, with about 15 Å or more of each crystal, k-points that span 38 Å or more, a Gaussian smearing of 0.1 eV and no search for lower electronic states. Each crystal's potential comes from a bulk run of its own. The plane waves fade out smoothly around 450 eV in r²SCAN, 360 eV in PBEsol and 570 eV in LAK. The conductance per area, G, is averaged over the electrons' energies at 300 K, with the atoms at rest, and is summed over 1,419 inequivalent k-points in r²SCAN, which the program refined. With G₁ and G₂ the perfect crystals' ballistic conductances, the specific resistance is 1/G − (1/G₁ + 1/G₂)/2, a formula that takes the arriving electrons' directions to be randomised. 1 fΩ m² is 10⁻¹⁵ Ω m². Those sizes and methods are of the cell with 6.02 guests per nm². The clean boundary has the same cutoffs, in its own repeat.", "structure_found_by": "The clean boundary is flat, ordered and at 0 K. 3,379 trials on interatomic potentials, ranked by the learned potential PET-MAD, proposed its forms. r²SCAN relaxed the best in a periodic bicrystal, whose boundaries are about 12 Å apart, and this is the lowest that ended soundly, or the simplest that ties with it. It was then set between two perfect crystals at r²SCAN's lattice, which were held at the offset of that bicrystal's grains, and r²SCAN relaxed the 19 Å between them again, in a slab with about 7 Å or more of each. At 1.51 guests per nm², a learned potential proposed the guest's sites, r²SCAN relaxed 4 of them, and the lowest sound one was taken. Each denser cell starts from that site in a smaller repeat, with no new search, so it needn't be the lowest form at its coverage, and whether it would form wasn't calculated. Every cell was relaxed as a bicrystal with guests at one of its two boundaries, whose grains could part and slide, and then between perfect crystals as the clean one was. The guests are an ordered array, and not a random one. The dilute guest had no moment over 0.1 μB, so no cell has spin.", "tests": "On 15 ordered grain boundaries in 11 conductors, 25 Å of each crystal in the slab changed the resistance by at most 0.5%. Relaxing a region about 10 Å thicker around each of those boundaries changed its resistance by at most 2%. As a second code, SIESTA with TBtrans repeated 200 of our smaller ordered boundaries in PBEsol, on the same structures and by the same formula. Of those, 95 had a guest, and 183 were drawn at random. It gave no result on 2 more. Our DFT code's whole resistance differed from SIESTA's by a median 1.3%, and by at most 20%. In seven null tests, in which the guest was the host's own atom in a shaken supercell, the resistance came within 1.5% of the clean boundary's, and our margin for a real change is twice that. Without the refined run, what the guests add in the main method moved by a median 0.2% of the clean boundary's resistance, and by at most 3%, in 51 cells of 19 cases. A null test at copper's coherent twin was then 3.6% off, so without that run the margin is 7% at a boundary that reflects under a tenth.", "lab_check": "We found no usable measurement of what a known amount of an impurity adds to a boundary's resistance. On elemental metals' clean boundaries this method missed its lab check, as in earlier studies, since real polycrystals resisted up to several times as much.", "the_dilute_site": {"about": "In r²SCAN, PBEsol and RPBE, on r²SCAN's structures, scaled to each method's lattice, at a fixed length and at 0 K. A negative energy favours the boundary over the guest's lowest site in the bulk. In 20 tests, twice the area moved such an energy by about 0.04 eV on average (3 to 6% of the mean size), and by 0.2 eV at most. The lab check above isn't of these energies.", "sort": "an added atom", "distance_from_the_boundary's_plane_A": 1.04, "segregation_energy_eV": {"r²SCAN": 0.01, "PBEsol": 0.0, "RPBE": 0.01}}, "by_coverage": [{"guests_per_nm2": 1.51, "guests'_spacing_along_their_rows_and_between_those_A": [8.8, 7.6], "doubts": ["Some of these results are doubtful; see the notes after them."], "results": {"r²SCAN": {"specific_resistance_fOhm_m2": 0.123, "conductance_per_fOhm_m2": 0.9816, "perfect_crystal's_ballistic_conductance_per_fOhm_m2": 1.12, "percent_of_channels_reflected": 12.1, "program's_estimate_of_the_k_sum's_error_in_the_conductance_percent": 0.7}, "PBEsol": {"specific_resistance_fOhm_m2": 0.12, "conductance_per_fOhm_m2": 0.9834, "perfect_crystal's_ballistic_conductance_per_fOhm_m2": 1.12, "percent_of_channels_reflected": 11.8, "program's_estimate_of_the_k_sum's_error_in_the_conductance_percent": 0.7}, "LAK": {"specific_resistance_fOhm_m2": 0.133, "conductance_per_fOhm_m2": 0.9722, "perfect_crystal's_ballistic_conductance_per_fOhm_m2": 1.12, "percent_of_channels_reflected": 12.9, "program's_estimate_of_the_k_sum's_error_in_the_conductance_percent": 0.6}}, "clean_boundary's_specific_resistance_fOhm_m2": {"r²SCAN": 0.0251, "PBEsol": 0.0267, "LAK": 0.0257}, "added_resistance_fOhm_m2": {"r²SCAN": 0.098, "PBEsol": 0.0938, "LAK": 0.107}, "added_as_percent_of_the_clean": {"r²SCAN": 390, "PBEsol": 352, "LAK": 417}, "agreement": "All 3 methods with a value have it raise the resistance, by 352% to 417%.", "in_r²SCAN": {"guest's_neighbours_within_1.25_times_its_shortest_bonds_A": {"Cu": [1.94, 1.94, 1.94, 1.95, 1.95, 1.95]}, "widening_over_the_clean_boundary_A": 0.09, "grains'_slide_from_the_start_A": 0.0, "largest_change_in_a_distance_under_3.5_A_from_the_start_A": 0.02, "guest's_Bader_charge_e": -0.25}, "notes_on_the_results": {"doubts": ["In r²SCAN and PBEsol and LAK this cell or the clean one lacks the second, refined self-consistent run, so their difference is less sure."]}}, {"guests_per_nm2": 3.01, "guests'_spacing_along_their_rows_and_between_those_A": [5.1, 6.6], "doubts": ["Some of these results are doubtful; see the notes after them."], "results": {"r²SCAN": {"specific_resistance_fOhm_m2": 0.216, "conductance_per_fOhm_m2": 0.8988, "perfect_crystal's_ballistic_conductance_per_fOhm_m2": 1.12, "percent_of_channels_reflected": 19.4, "program's_estimate_of_the_k_sum's_error_in_the_conductance_percent": 0.3}, "PBEsol": {"specific_resistance_fOhm_m2": 0.209, "conductance_per_fOhm_m2": 0.9034, "perfect_crystal's_ballistic_conductance_per_fOhm_m2": 1.11, "percent_of_channels_reflected": 18.9, "program's_estimate_of_the_k_sum's_error_in_the_conductance_percent": 0.3}, "LAK": {"specific_resistance_fOhm_m2": 0.233, "conductance_per_fOhm_m2": 0.8848, "perfect_crystal's_ballistic_conductance_per_fOhm_m2": 1.11, "percent_of_channels_reflected": 20.6, "program's_estimate_of_the_k_sum's_error_in_the_conductance_percent": 0.3}}, "clean_boundary's_specific_resistance_fOhm_m2": {"r²SCAN": 0.0251, "PBEsol": 0.0267, "LAK": 0.0257}, "added_resistance_fOhm_m2": {"r²SCAN": 0.191, "PBEsol": 0.182, "LAK": 0.207}, "added_as_percent_of_the_clean": {"r²SCAN": 759, "PBEsol": 685, "LAK": 808}, "agreement": "All 3 methods with a value have it raise the resistance, by 685% to 808%.", "in_r²SCAN": {"guest's_neighbours_within_1.25_times_its_shortest_bonds_A": {"Cu": [1.94, 1.94, 1.94, 1.95, 1.95, 1.95]}, "widening_over_the_clean_boundary_A": 0.22, "grains'_slide_from_the_start_A": 0.02, "largest_change_in_a_distance_under_3.5_A_from_the_start_A": 0.3, "guest's_Bader_charge_e": -0.26}, "notes_on_the_results": {"doubts": ["In r²SCAN and PBEsol and LAK this cell or the clean one lacks the second, refined self-consistent run, so their difference is less sure."]}}, {"guests_per_nm2": 6.02, "guests'_spacing_along_their_rows_and_between_those_A": [4.4, 3.8], "doubts": ["Some of these results are doubtful; see the notes after them."], "results": {"r²SCAN": {"specific_resistance_fOhm_m2": 0.304, "conductance_per_fOhm_m2": 0.8333, "perfect_crystal's_ballistic_conductance_per_fOhm_m2": 1.12, "percent_of_channels_reflected": 25.3, "program's_estimate_of_the_k_sum's_error_in_the_conductance_percent": 0.4}, "PBEsol": {"specific_resistance_fOhm_m2": 0.292, "conductance_per_fOhm_m2": 0.8409, "perfect_crystal's_ballistic_conductance_per_fOhm_m2": 1.12, "percent_of_channels_reflected": 24.6, "program's_estimate_of_the_k_sum's_error_in_the_conductance_percent": 0.4}, "LAK": {"specific_resistance_fOhm_m2": 0.327, "conductance_per_fOhm_m2": 0.8178, "perfect_crystal's_ballistic_conductance_per_fOhm_m2": 1.12, "percent_of_channels_reflected": 26.7, "program's_estimate_of_the_k_sum's_error_in_the_conductance_percent": 0.4}}, "clean_boundary's_specific_resistance_fOhm_m2": {"r²SCAN": 0.0251, "PBEsol": 0.0267, "LAK": 0.0257}, "added_resistance_fOhm_m2": {"r²SCAN": 0.279, "PBEsol": 0.266, "LAK": 0.301}, "added_as_percent_of_the_clean": {"r²SCAN": 1109, "PBEsol": 997, "LAK": 1172}, "agreement": "All 3 methods with a value have it raise the resistance, by 997% to 1172%.", "in_r²SCAN": {"guest's_neighbours_within_1.25_times_its_shortest_bonds_A": {"Cu": [1.96, 1.96, 1.96, 1.96, 1.96, 1.96]}, "widening_over_the_clean_boundary_A": 0.42, "grains'_slide_from_the_start_A": 0.0, "largest_change_in_a_distance_under_3.5_A_from_the_start_A": 0.2, "guest's_Bader_charge_e": -0.28}, "notes_on_the_results": {"doubts": ["In r²SCAN and PBEsol and LAK this cell or the clean one lacks the second, refined self-consistent run, so their difference is less sure."]}}], "the_boundary": {"about": "In r²SCAN, for the clean boundary in the periodic bicrystal. A bond joins atoms within 3.05 Å. An atom is disturbed if its neighbours lie, as a root mean square, over a tenth of the shortest bond from their places in either grain. So small an energy is sensitive to the k-points. ", "lattice_constants_A": [3.576, 3.576, 3.576], "energy_J_m2": 0.024, "excess_volume_A3_per_A2": 0.0, "repeat's_area_A2": 5.5, "the_boundary's_plane_is": "a mirror", "disturbed_atoms_per_nm2": 18.1, "net_bonds_missing_per_nm2": 0.0, "shortest_distances_A": {"bicrystal": {"Cu–Cu": 2.53}, "bulk": {"Cu–Cu": 2.53}}}, "structure_at_6.02_guests_per_nm2": {"guest's_place_among_the_atoms_between_counted_from_0": 12, "repeat_in_the_plane_A": [[3.7926, 2.1896, 0.0], [-3.7926, 2.1896, 0.0]], "lower_crystal": {"fills_the_heights_below_A": 3.072, "vectors_A": [[1.2642, -2.1896, 0.0], [2.5284, 0.0, 0.0], [1.2642, -0.7299, 2.0644]], "atoms_A": [["Cu", -0.01, 2.198, 6.168]]}, "atoms_between_A": [["Cu", -1.272, 2.926, 4.104], ["Cu", 1.254, 2.93, 4.104], ["Cu", -0.012, 0.736, 4.104], ["Cu", -2.538, 2.201, 6.167], ["Cu", 2.515, 2.195, 6.167], ["Cu", -0.006, 2.195, 6.167], ["Cu", -0.009, 3.656, 8.216], ["Cu", -1.273, 1.467, 8.216], ["Cu", 1.255, 1.467, 8.256], ["Cu", -1.207, 2.888, 10.309], ["Cu", 1.255, 3.002, 10.309], ["Cu", -0.074, 0.699, 10.309], ["B", 1.255, 1.466, 11.525], ["Cu", -0.061, 2.226, 12.768], ["Cu", -2.537, 2.135, 12.768], ["Cu", 2.572, 2.226, 12.768], ["Cu", 1.255, 2.927, 14.848], ["Cu", -1.272, 2.925, 14.848], ["Cu", -0.01, 0.736, 14.849], ["Cu", -0.009, 3.656, 16.91], ["Cu", -1.273, 1.466, 16.91], ["Cu", 1.255, 1.466, 16.912], ["Cu", -2.537, 2.195, 18.976], ["Cu", 2.52, 2.197, 18.976], ["Cu", -0.01, 2.197, 18.976], ["Cu", -1.274, 2.927, 21.039], ["Cu", -0.008, 0.737, 21.039], ["Cu", 1.255, 2.925, 21.039]], "upper_crystal": {"fills_the_heights_above_A": 22.071, "vectors_A": [[-1.2642, 2.1896, 0.0], [-2.5284, 0.0, 0.0], [-1.2642, 0.7299, 2.0644]], "atoms_A": [["Cu", -0.009, 2.196, 18.974]]}}, "notes_on_the_results": {"doubts": ["In r²SCAN the guest hardly binds to this boundary, if at all, so it wouldn't gather there. Its site lies 1.0 Å from the plane."]}, "run_times": ["r²SCAN relaxation between two leads, in our DFT code, 2 runs (15 to 46 atoms): 8 to 124 s each on 16 vCPUs (AMD EPYC, Intel Xeon).", "r²SCAN relaxation of a bicrystal and its third vector, in our DFT code (145 atoms): 99 s on 32 vCPUs (AMD EPYC).", "r²SCAN relaxation of a bicrystal and its third vector, in our DFT code (144 atoms): 11 s on one H200.", "r²SCAN relaxation between two leads, in our DFT code (169 atoms): 19 s on one H100.", "r²SCAN transmission in our DFT code (265 atoms): 305 s on one H100.", "PBEsol transmission in our DFT code (265 atoms): 230 s on one H100.", "LAK transmission in our DFT code (265 atoms): 395 s on one H100.", "r²SCAN transmission in our DFT code, 2 runs (23 to 70 atoms): 49 to 2,761 s each on 16 vCPUs (AMD EPYC, Intel Xeon).", "PBEsol transmission in our DFT code, 2 runs (23 to 70 atoms): 35 to 2,185 s each on 16 vCPUs (Intel Xeon).", "LAK transmission in our DFT code, 2 runs (23 to 70 atoms): 79 to 3,362 s each on 16 vCPUs (Intel Xeon).", "r²SCAN relaxation of a bicrystal and its third vector, in our DFT code, 4 runs (36 to 73 atoms): 10 to 160 s each on 16 vCPUs (AMD EPYC).", "r²SCAN relaxation between two leads, in our DFT code (91 atoms): 70 s on 32 vCPUs (AMD EPYC).", "r²SCAN transmission in our DFT code (139 atoms): 2,183 s on 32 vCPUs (Intel Xeon).", "PBEsol transmission in our DFT code (139 atoms): 2,349 s on 32 vCPUs (Intel Xeon).", "LAK transmission in our DFT code (139 atoms): 2,667 s on 32 vCPUs (Intel Xeon)."]}